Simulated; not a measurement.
{"formula": "Sc4Co3Ag", "space_group": "P4/mmm", "property": "electric field gradients and quadrupole couplings", "method": {"name": "r²SCAN", "program": "dft", "known_error": "In our tests on 74 crystals, none a known magnet or with a U, 83 quadrupole couplings lay typically 10% from the measured ones, but small ones can be far off, and in four salts with nearly degenerate d orbitals Fe's Mössbauer splittings were mostly 1.6 to 3 times too large."}, "notes": ["The gradients are for atoms at rest. Vzz is the tensor's principal value of largest size. A coupling is the size of eQVzz/h, for the isotope's tabulated quadrupole moment Q (Stone, IAEA, INDC(NDS)-0833, 2021). A site's number counts its element's sites in the structure's order.", "The gradients are those of the magnetic state, whose order, uneven filling of the orbitals or slight distortion can give a site a gradient or an asymmetry that the structure's symmetry forbids. Where it makes a site's atoms differ, the largest is given. An NQR line leaves out the hyperfine field of that order, which would split it.", "The remaining notes are on the crystal's structure and ground state.", "r²SCAN puts the magnetic metals Cr, Fe and Co too low in energy beside many of their compounds, so one that has been made can seem unstable, most of all where that element is among its competing phases.", "r²SCAN can give a metal moments that are too large, or that the real one lacks, and can choose the wrong order."], "caution": "Some of these results are doubtful; see the notes after them.", "values": {"sites": {"Sc1": {"Vzz_1e21_V_per_m2": -0.12, "asymmetry": 0.0, "Vzz_axis": "along c", "isotope": "45Sc", "quadrupole_coupling_size_MHz": 0.663, "highest_NQR_line_MHz": 0.142}, "Sc2": {"Vzz_1e21_V_per_m2": 0.61, "asymmetry": 0.0, "Vzz_axis": "along c", "isotope": "45Sc", "quadrupole_coupling_size_MHz": 3.23, "highest_NQR_line_MHz": 0.692}, "Co1": {"Vzz_1e21_V_per_m2": 0.29, "asymmetry": 0.0, "isotope": "59Co", "quadrupole_coupling_size_MHz": 2.99, "highest_NQR_line_MHz": 0.64}, "Co2": {"Vzz_1e21_V_per_m2": 0.61, "asymmetry": 0.0, "isotope": "59Co", "quadrupole_coupling_size_MHz": 6.21, "highest_NQR_line_MHz": 1.33}, "Ag": {"Vzz_1e21_V_per_m2": -6.74, "asymmetry": 0.0}}}, "structure": {"cell": {"a": 3.163, "c": 13.334}, "sites": [["Sc", "2g", 0, 0, 0.1167], ["Sc", "2g", 0, 0, 0.3496], ["Co", "1c", 0.5, 0.5, 0], ["Co", "2h", 0.5, 0.5, 0.239], ["Ag", "1d", 0.5, 0.5, 0.5]], "relaxed_in": "r²SCAN", "starting_structure": "a guess, made by putting other elements into another crystal's structure, and relaxing or resizing it with learned potentials"}, "ground_state": {"method": "r²SCAN", "program": "dft", "energy_above_hull_meV_per_atom": 1, "magnetic_order": "antiferromagnetic"}, "notes_on_the_results": {"notes": ["At Co1, Co2 and Ag, a coarser mesh of k-points may change the gradient by up to a quarter, or by 0.04 × 10²¹ V/m² where it is small."]}, "run_times": {"this_property": ["r²SCAN single point with electric field gradients, 2 runs (16 atoms, spin-polarised): 50 s (784 k-points) and 52 s (324 k-points) on 16 vCPUs (AMD EPYC)."]}}